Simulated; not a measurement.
{"formula": "ZnO", "space_group": "R3m", "property": "large polarons", "method": {"name": "r²SCAN, by Fröhlich's model and Feynman's solution of it, from the band masses, the Born charges and the vibrations at Γ", "program": "dft", "known_error": "In our tests on six simple semiconductors and halides, the electrons' coupling lay within 20% of the value that follows from measurements in five (listed by Devreese, arXiv:cond-mat/0004497) and was half of it in CuCl (whose measured phonon we took from memory), and holes, edges of d or f bands and compounds of Pb, Bi or Po weren't tested."}, "notes": ["Masses are in electron masses, at the polar phonons' energy from each band edge, and α is the Fröhlich coupling. The model leaves out short-range forces, which can trap a carrier whatever its α.", "The remaining notes are on the crystal's structure and ground state.", "The gap of an oxide of Zn, Cd, In or tetravalent Sn in r²SCAN is often half the real one."], "caution": "Some of these results are doubtful; see the notes after them.", "structure": {"cell": {"a": 3.226, "c": 31.421}, "sites": [["Zn", "3a", 0, 0, 0], ["Zn", "3a", 0, 0, 0.1666], ["Zn", "3a", 0, 0, 0.4167], ["Zn", "3a", 0, 0, 0.5832], ["O", "3a", 0, 0, 0.0629], ["O", "3a", 0, 0, 0.2294], ["O", "3a", 0, 0, 0.4795], ["O", "3a", 0, 0, 0.6461]], "relaxed_in": "r²SCAN", "starting_structure": "a calculated one from the Open Quantum Materials Database"}, "values": {"electron_frohlich_coupling": 0.714, "electron_polaron_binding_meV": 50, "electron_polaron_mass_m_e": 0.22, "hole_frohlich_coupling": 2.09, "hole_polaron_binding_meV": 150, "hole_polaron_mass_m_e": 2.7, "mean_longitudinal_polar_phonon_meV": 70}, "ground_state": {"method": "r²SCAN", "program": "dft", "energy_above_hull_meV_per_atom": 0, "magnetic_order": "none"}, "notes_on_the_results": {"notes": ["ε∞ is 4.44 and ε₀ is 9.18, and 1/ε∞ − 1/ε₀, as a mean over directions, is 0.116. The longitudinal polar modes that screen most lie at about 69 meV.", "Electrons, at Γ: the conductivity mass is 0.19, and α uses ⟨√m⟩² = 0.19. Summed over the polar modes, α is 0.71, and with a mean phonon of 70 meV the length √(ħ/2mω) is 16.9 Å. The polaron is bound by 50.1 meV, and its mass is 0.22.", "Holes, at Γ: the conductivity mass is 1.8, and α uses ⟨√m⟩² = 1.7, over 2 bands. Summed over the polar modes, α is 2.09, and with a mean phonon of 70 meV the length √(ħ/2mω) is 5.7 Å. That is only a few atomic spacings, so the model's values are rough, and the carrier may well trap itself and hop. The polaron is bound by 150 meV, and its mass is 2.7. The bands' mixing, which is left out, would make the polaron heavier. By direction and band, the masses run from about 0.87 to 3.5 or more, so one mass stands for them only roughly.", "With so narrow a calculated gap, ε∞ and a light band's mass can be far off, and the polarons' values with them."]}, "run_times": {"this_property": ["r²SCAN DFPT Γ-point phonons, permittivity and Born charges with their ground state (8 atoms, 256 k-points, 1,024-point k-mesh for the density and further k-points of its own for the field's response): 52 s on 16 vCPUs (AMD EPYC).", "r²SCAN single point with band energies (8 atoms, 98 k-points, bands at 56 k-points): 9 s on 4 vCPUs (Intel Xeon).", "Together these used 14 vCPU-minutes."]}}